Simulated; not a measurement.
{"material": "amorphous SiO₂/largely crystalline HfO₂ with an oxide layer of 50% Hg and 50% Mo", "family": "dipole layers between amorphous silica and largely crystalline hafnia", "design": {"dopant": "Mo", "codopant": "Hg", "share": 50}, "added_cations_1e14_per_cm2": {"Hg": 3.63, "Mo": 3.63}, "method": "Learned potentials made this structure. NEP89 quenched the two films, and PET-MAD relaxed them, and then, with every mass set to 25 u, melted the middle of the stack at 5000 K, held it at 3200 K for 4.5 ps, cooled it to 1400 K in 9 ps and then to 100 K, and relaxed it. r²SCAN at 500 eV (PAW, Γ point, dipole correction) then relaxed it for up to 12 steps, towards 0.12 eV/Å. Atoms tagged 0 stayed where the potentials put them, and those tagged 2 moved as one body. The undoped stacks' and crystalline oxides' values were calculated beforehand in the DFT code, with the same PAW files. A threshold shift is the vacuum step of a blank, which is the same stack with a layer of HfO₂, less this stack's.", "check_against_measurements": "This method missed its check: for six elements, differences between mean shifts were 0.32 V off, where 0.25 was allowed and predicting no change gives 0.44. That supports a large change's direction, and not its size. The other quantities are unchecked. No measured shift was compared for Hg. No measured shift was compared for Mo.", "limits": "There is no silicon channel, gate metal or fixed charge, and the layer was put at the interface by hand. The potentials have no explicit long-range electrostatics. PET-MAD's energies favour large dipoles more than r²SCAN's do, so it probably exaggerates differences between layers. The slab's free faces can set its gap. The melt's height is fixed by an assumed volume for each oxide, which the added thickness mostly repeats.", "note": "This is one small glass. Its step scatters from glass to glass by 0.6 to 1.2 V, depending on the layer, so only the mean of many is a prediction. A state's shares are as the DFT code divides it among the atoms, and another division would give other shares.", "zero_of_the_shifts": "The blank only adds HfO₂ to HfO₂, which should shift nothing, yet its vacuum step lies 0.26 ± 0.05 V from that of the stack with no layer, for an unknown cause. So the zero of these shifts is unsure by about that much, and those from the blank were mostly more negative than the measured ones.", "threshold_shift_of_all_cells_V": {"mean": -0.669, "standard_error": 0.073, "cells": 98, "mean_from_the_stack_with_no_layer": -0.416}, "r2SCAN": {"vacuum_step_hafnia_less_silica_eV": -0.158, "slab_gap_eV": 1.365, "highest_filled_state_shares": {"Si": 0.0, "O": 0.95, "Hf": 0.05, "Hg": 0.0, "Mo": 0.0}, "lowest_empty_state_shares": {"Si": 0.02, "O": 0.37, "Hf": 0.0, "Hg": 0.0, "Mo": 0.6}, "threshold_shift_V": -1.864, "largest_force_left_eV_per_angstrom": 0.148, "dopants": {"Hg": {"effective_coordination_number": 2.29, "oxygen_bond_angstrom": 2.051, "share_of_its_oxygens_on_Si": 0.22, "share_of_its_oxygens_on_Hf": 0.56}, "Mo": {"effective_coordination_number": 3.89, "oxygen_bond_angstrom": 1.775, "share_of_its_oxygens_on_Si": 0.19, "share_of_its_oxygens_on_Hf": 0.5}}, "Si_O_Si_bridges": 44, "oxygens_on_one_Si": 8, "O_O_bonds": 0}, "structure_from_the_learned_potentials": {"cell_angstrom": [10.5, 10.5, 30.0], "elements": "Si O Si O Si O Si Si O O O Si O Si O O O Si O O O O Si O Si O O O O Si O O O O O O Si Si Si Si Si O O O O O Si O O O O O O O O O Si O O O Si Si O O O Si O Si O O Si Si O O Hf Hf O O Hf O Hf O O O O Hf Hf O Hf O Hf O O Hf O O O O O Hf O Hf O O O O Hf O O O O Hf O O Hf O O Hf Hf O O Hf O Hf Hf O Hf O O O Hf O O O Hf O O O O O O Hf Hf O O Hg O Mo O O Mo O O O Mo O O Hg O O O O O O O Hg Mo Hg", "tags": "010100001111110111111101100110010010111010000111100000100001010011010010121221122121122112221112211121211111221211112211122212121221221222121222111111111111111111111111", "positions_angstrom": [[3.743, 9.258, 7.3], [2.92, 4.491, 9.638], [0.996, 9.025, 6.459], [5.087, 3.794, 10.888], [5.669, 6.847, 7.466], [3.729, 0.395, 7.514], [1.188, 6.043, 6.139], [9.689, 3.949, 5.908], [0.158, 9.208, 12.34], [2.715, 8.098, 12.489], [8.478, 3.604, 12.895], [8.742, 1.226, 9.35], [1.634, 7.017, 9.921], [1.822, 5.46, 10.376], [6.398, 7.084, 8.891], [7.591, 4.743, 15.278], [4.659, 0.799, 12.434], [5.699, 5.12, 11.575], [0.375, 4.773, 9.995], [9.098, 10.452, 10.329], [4.632, 6.347, 11.728], [3.115, 2.622, 13.393], [3.985, 4.706, 6.261], [7.22, 1.467, 12.052], [3.172, 1.512, 12.259], [5.349, 4.508, 5.335], [6.988, 3.467, 7.169], [8.812, 2.539, 10.344], [6.291, 10.387, 14.538], [10.188, 5.199, 8.574], [9.614, 4.097, 7.535], [2.208, 0.273, 12.613], [8.946, 6.193, 8.858], [3.477, 3.138, 6.499], [2.194, 5.565, 11.977], [4.702, 2.614, 8.581], [7.228, 3.971, 13.917], [7.533, 8.185, 12.254], [3.944, 3.238, 9.907], [4.295, 1.884, 7.196], [8.625, 2.335, 11.947], [2.595, 9.152, 6.151], [4.532, 5.652, 7.511], [8.241, 4.316, 5.203], [0.747, 9.041, 8.069], [3.125, 2.07, 10.729], [3.321, 6.585, 12.719], [8.079, 7.785, 10.797], [7.714, 7.08, 13.358], [8.18, 1.117, 6.164], [0.695, 7.567, 5.792], [9.844, 1.242, 8.174], [0.072, 10.287, 5.97], [0.232, 5.026, 5.322], [1.702, 9.562, 10.455], [2.716, 5.594, 5.736], [6.854, 4.629, 6.017], [5.634, 1.477, 6.384], [7.288, 1.22, 8.575], [6.118, 4.766, 13.07], [9.772, 1.103, 6.522], [9.547, 10.273, 11.896], [5.046, 8.304, 6.964], [3.22, 8.6, 8.693], [7.042, 5.431, 10.713], [7.657, 6.588, 9.771], [6.85, 6.189, 6.527], [1.738, 8.496, 9.266], [0.929, 5.877, 7.75], [10.278, 2.436, 5.724], [1.762, 9.324, 12.054], [7.044, 1.832, 7.079], [6.932, 1.108, 21.047], [3.052, 3.03, 22.785], [6.716, 3.106, 16.445], [1.803, 6.521, 24.371], [5.906, 4.776, 24.795], [5.401, 4.634, 17.169], [3.439, 9.919, 20.674], [0.656, 4.772, 24.797], [1.804, 3.024, 24.371], [4.387, 1.152, 21.103], [8.301, 3.023, 22.785], [9.49, 1.301, 21.168], [9.849, 9.963, 19.123], [9.715, 8.272, 23.267], [7.053, 3.024, 24.372], [3.736, 6.154, 18.623], [10.283, 4.851, 19.371], [0.659, 8.272, 24.791], [4.466, 8.276, 23.267], [5.58, 10.025, 22.982], [9.055, 4.803, 21.035], [5.66, 1.255, 19.364], [1.817, 6.492, 16.336], [0.658, 1.274, 24.794], [8.3, 6.527, 22.784], [6.488, 3.2, 19.569], [5.25, 7.416, 16.528], [5.114, 4.666, 19.233], [3.099, 4.777, 24.743], [8.002, 6.767, 20.679], [0.329, 6.52, 22.982], [9.294, 6.667, 19.123], [4.346, 8.146, 21.138], [1.193, 6.221, 19.848], [8.348, 10.149, 20.587], [7.124, 8.542, 20.072], [0.331, 3.024, 22.981], [3.05, 10.023, 22.783], [9.488, 8.314, 21.152], [9.716, 4.772, 23.268], [9.554, 7.204, 16.039], [4.173, 4.993, 21.031], [9.45, 1.292, 17.982], [10.44, 0.328, 16.402], [8.35, 1.277, 24.743], [1.802, 10.022, 24.368], [3.794, 5.831, 16.385], [1.929, 8.526, 20.466], [1.244, 8.619, 17.708], [9.716, 1.274, 23.267], [5.908, 1.274, 24.796], [7.052, 6.525, 24.37], [8.118, 2.762, 20.753], [3.1, 8.274, 24.742], [3.054, 6.631, 20.571], [3.1, 1.276, 24.736], [7.677, 0.66, 18.802], [8.347, 4.775, 24.74], [4.466, 4.775, 23.268], [6.525, 5.904, 19.778], [8.351, 8.275, 24.743], [8.3, 10.026, 22.786], [0.27, 8.184, 19.457], [5.58, 3.024, 22.983], [3.051, 6.524, 22.784], [5.909, 8.277, 24.794], [3.781, 2.787, 19.086], [0.327, 10.023, 22.981], [1.829, 0.794, 20.388], [4.468, 1.274, 23.265], [7.054, 10.024, 24.372], [5.579, 6.526, 22.98], [2.892, 0.106, 16.311], [5.947, 8.18, 18.347], [6.48, 2.636, 14.516], [1.349, 9.725, 16.286], [0.106, 5.086, 14.395], [9.777, 1.288, 12.459], [0.165, 5.916, 15.995], [1.291, 3.687, 20.352], [1.149, 2.071, 18.128], [6.021, 8.917, 12.177], [2.095, 2.329, 19.582], [9.356, 3.005, 19.152], [1.28, 8.857, 14.827], [1.602, 3.819, 13.916], [8.235, 9.644, 12.679], [8.458, 2.298, 16.679], [2.976, 4.076, 16.045], [5.571, 1.746, 17.339], [4.576, 10.064, 19.039], [10.33, 4.77, 17.339], [3.65, 6.242, 14.255], [6.653, 7.143, 15.081], [6.249, 0.132, 12.885], [3.522, 2.123, 16.258]]}, "structure_after_r2SCAN": {"cell_angstrom": [10.5, 10.5, 30.0], "elements": "Si O Si O Si O Si Si O O O Si O Si O O O Si O O O O Si O Si O O O O Si O O O O O O Si Si Si Si Si O O O O O Si O O O O O O O O O Si O O O Si Si O O O Si O Si O O Si Si O O Hf Hf O O Hf O Hf O O O O Hf Hf O Hf O Hf O O Hf O O O O O Hf O Hf O O O O Hf O O O O Hf O O Hf O O Hf Hf O O Hf O Hf Hf O Hf O O O Hf O O O Hf O O O O O O Hf Hf O O Hg O Mo O O Mo O O O Mo O O Hg O O O O O O O Hg Mo Hg", "tags": "010100001111110111111101100110010010111010000111100000100001010011010010121221122121122112221112211121211111221211112211122212121221221222121222111111111111111111111111", "positions_angstrom": [[3.743, 9.258, 7.3], [2.882, 4.416, 9.611], [0.996, 9.025, 6.459], [5.117, 3.887, 10.803], [5.669, 6.847, 7.466], [3.729, 0.395, 7.514], [1.188, 6.043, 6.139], [9.689, 3.949, 5.908], [0.139, 9.229, 12.302], [2.681, 8.086, 12.446], [8.441, 3.618, 12.862], [8.74, 1.233, 9.349], [1.644, 6.999, 9.884], [1.823, 5.439, 10.33], [6.398, 7.084, 8.891], [7.382, 4.556, 15.276], [4.57, 1.012, 12.923], [5.714, 5.173, 11.568], [0.365, 4.763, 9.986], [9.087, 10.472, 10.33], [4.64, 6.396, 11.726], [2.743, 2.747, 13.298], [3.985, 4.706, 6.261], [7.201, 1.513, 11.967], [3.12, 1.554, 12.335], [5.349, 4.508, 5.335], [6.988, 3.467, 7.169], [8.838, 2.57, 10.302], [6.522, 10.364, 14.705], [10.188, 5.199, 8.574], [9.614, 4.097, 7.535], [2.216, 0.253, 12.591], [8.946, 6.193, 8.858], [3.477, 3.138, 6.499], [2.194, 5.547, 11.914], [4.702, 2.614, 8.581], [7.145, 3.864, 13.866], [7.339, 8.407, 12.202], [3.969, 3.224, 9.918], [4.295, 1.884, 7.196], [8.608, 2.358, 11.899], [2.595, 9.152, 6.151], [4.532, 5.652, 7.511], [8.241, 4.316, 5.203], [0.747, 9.041, 8.069], [3.284, 2.007, 10.776], [3.28, 6.578, 12.667], [7.942, 7.931, 10.768], [7.366, 7.193, 13.223], [8.18, 1.117, 6.164], [0.695, 7.567, 5.792], [9.844, 1.242, 8.174], [0.072, 10.287, 5.97], [0.232, 5.026, 5.322], [1.69, 9.564, 10.433], [2.716, 5.594, 5.736], [6.854, 4.629, 6.017], [5.634, 1.477, 6.384], [7.288, 1.22, 8.575], [6.037, 4.696, 13.053], [9.772, 1.103, 6.522], [9.518, 10.298, 11.908], [5.046, 8.304, 6.964], [3.22, 8.6, 8.693], [7.088, 5.493, 10.759], [7.665, 6.648, 9.793], [6.85, 6.189, 6.527], [1.739, 8.492, 9.262], [0.929, 5.877, 7.75], [10.278, 2.436, 5.724], [1.74, 9.324, 12.032], [7.044, 1.832, 7.079], [6.539, 0.96, 20.762], [2.694, 2.845, 22.526], [6.462, 2.906, 16.372], [1.445, 6.337, 24.112], [5.548, 4.591, 24.536], [5.074, 4.452, 16.95], [3.044, 9.721, 20.425], [0.299, 4.588, 24.539], [1.446, 2.839, 24.112], [3.945, 1.018, 20.799], [7.944, 2.838, 22.527], [9.119, 1.11, 20.898], [9.489, 9.738, 18.864], [9.357, 8.087, 23.008], [6.696, 2.84, 24.113], [3.493, 6.007, 18.432], [10.013, 4.647, 19.127], [0.301, 8.088, 24.533], [4.108, 8.091, 23.008], [5.223, 9.841, 22.723], [8.77, 4.604, 20.786], [5.283, 1.077, 19.065], [1.545, 6.417, 16.305], [0.301, 1.09, 24.535], [7.942, 6.342, 22.526], [6.263, 3.01, 19.097], [4.949, 7.311, 16.381], [4.806, 4.47, 19.031], [2.742, 4.593, 24.484], [7.717, 6.558, 20.445], [-0.029, 6.336, 22.723], [9.0, 6.457, 18.897], [3.998, 7.968, 20.876], [0.928, 6.036, 19.488], [7.985, 9.962, 20.338], [6.779, 8.333, 19.881], [-0.027, 2.84, 22.722], [2.692, 9.839, 22.525], [9.164, 8.139, 20.892], [9.358, 4.587, 23.009], [9.331, 7.233, 16.148], [3.834, 4.785, 20.795], [9.191, 1.075, 17.79], [10.227, 0.176, 16.194], [7.993, 1.093, 24.484], [1.444, 9.838, 24.11], [3.52, 5.698, 16.285], [1.544, 8.297, 20.336], [1.158, 8.658, 17.631], [9.358, 1.09, 23.009], [5.55, 1.089, 24.538], [6.694, 6.34, 24.111], [7.788, 2.579, 20.472], [2.743, 8.089, 24.483], [2.722, 6.445, 20.361], [2.742, 1.091, 24.478], [7.361, 0.477, 18.56], [7.99, 4.591, 24.481], [4.108, 4.591, 23.009], [6.235, 5.652, 19.624], [7.993, 8.09, 24.484], [7.942, 9.841, 22.527], [-0.04, 7.996, 19.207], [5.222, 2.84, 22.724], [2.693, 6.34, 22.526], [5.551, 8.092, 24.535], [3.545, 2.624, 18.848], [-0.031, 9.838, 22.723], [1.419, 0.566, 20.222], [4.11, 1.09, 23.007], [6.696, 9.84, 24.114], [5.222, 6.342, 22.721], [2.705, 0.011, 15.946], [5.668, 8.003, 18.177], [6.445, 2.422, 14.306], [1.17, 9.621, 16.111], [-0.181, 5.328, 14.178], [9.765, 1.326, 12.437], [-0.109, 5.921, 15.894], [1.023, 3.5, 20.125], [0.972, 1.853, 17.996], [5.935, 9.306, 12.186], [1.881, 2.106, 19.479], [9.099, 2.804, 18.914], [1.058, 8.612, 14.744], [1.234, 3.948, 13.776], [8.228, 9.709, 12.723], [8.188, 2.06, 16.488], [2.568, 4.01, 15.918], [5.213, 1.526, 17.003], [4.206, 9.89, 18.794], [10.056, 4.616, 17.08], [3.519, 6.193, 14.197], [6.285, 7.204, 14.897], [6.242, 0.422, 13.151], [3.088, 2.063, 16.059]]}, "run_times": ["melt and quench of 2 cells with the learned potential PET-MAD, 64 runs (168 atoms): 3,523 to 6,731 s each on 4 vCPUs (AMD EPYC, Intel Xeon).", "r²SCAN relaxation, 121 runs (168 atoms): 166 to 1,417 s each on 16 vCPUs (AMD EPYC, Intel Xeon).", "HSE06 single point, 3 runs (168 atoms): 482 to 1,076 s each on 16 vCPUs (AMD EPYC, Intel Xeon)."]}